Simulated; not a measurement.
{"formula": "Mg3In11", "space_group": "Immm", "property": "optical response and colour of a metal", "method": {"name": "r²SCAN", "program": "dft", "known_error": "In our tests on 21 metals, its reflectance near 633 nm missed the measured one by 4 percentage points in the median, but by 19 to 28 in copper, TiN and AuAl₂, and in an earlier test by 38 in VN."}, "notes": ["The spectrum is that of independent particles, without local fields or spin–orbit coupling. The free electrons' damping isn't calculated, but taken as 0.1 eV. The transitions between bands are smeared by 0.1 eV, and their lifetimes, which would smooth peaks and dips, are left out.", "A reflectance is a flat surface's at normal incidence, and the colour is that of its mirror reflection in daylight. They and ε are means over polarisations. The film is free-standing and has that mean ε, and the sunlight is AM1.5G. The sphere is far smaller than the wavelength, and a value for a range is a mean over photon energy.", "The lowest plasmon is taken as the first energy at which ε₁ rises through zero with an ε₂ under 2, or under 5 if that zero is sharp. The strongest peak of energy loss can lie far higher. Over 8 eV ε₁ often grazes zero, so the plasmon can be many eV wide, and another zero could have counted. Its energy hasn't been tested against measurement."], "caution": "The crystal's structure or ground state is in some doubt; see the notes after the results.", "structure": {"cell": {"a": 4.53, "b": 14.191, "c": 11.252}, "sites": [["Mg", "2a", 0, 0, 0], ["Mg", "4i", 0, 0, 0.2861], ["In", "2d", 0.5, 0, 0.5], ["In", "4h", 0, 0.145, 0.5], ["In", "8l", 0, 0.2591, 0.1464], ["In", "8l", 0, 0.3915, 0.3631]], "relaxed_in": "r²SCAN", "starting_structure": "a guess, made by putting other elements into another crystal's structure, and relaxing or resizing it with learned potentials"}, "values": {"unscreened_plasma_energy_of_free_electrons_eV": 6.16, "least_unscreened_plasma_energy_over_polarisations_eV": 4.94, "polarisation_of_plasmon_and_onset": "along b", "lowest_plasmon_eV": 11.03, "interband_onset_eV": null, "reflectance_percent": {"450 nm": 86, "550 nm": 86, "633 nm": 85, "650 nm": 85}, "permittivity_at_633_nm": {"ε1": -36, "ε2": 22}, "interband_ε2": {"0.5 eV": 199, "0.75 eV": 110, "1 eV": 71, "1.25 eV": 49, "1.5 eV": 37, "2 eV": 20, "3 eV": 6.0, "5 eV": 1.1}, "plasmonic_quality_−ε1/ε2_at_633_nm": 1.6, "colour_CIELAB": {"L*": 94, "a*": 0, "b*": 0, "C*": 0}, "sunlight_absorbed_by_an_opaque_piece_percent": 14, "daylight_through_a_10_nm_film_percent": 14, "width_of_hyperbolic_range_eV": 0.0, "absorption_of_a_small_sphere_in_water_um2_per_um3": {"400 to 700 nm": 5.2, "700 to 1350 nm": 1.5}, "mean_interband_ε2_from_800_to_2500_nm": 83}, "ground_state": {"method": "r²SCAN", "program": "dft", "energy_above_hull_meV_per_atom": 64, "magnetic_order": "none"}, "notes_on_the_results": {"notes": ["The free electrons' plasma energy is 6.16 eV (6.6 along a, 6.8 along b and 4.9 along c). The plasmon is given for light polarised along b, where the crystal conducts best. With the transitions between bands, the lowest plasmon lies at 11.03 eV, where that polarisation's ε₁ rises through zero and ε₂, with the free electrons' part, is 0.12.", "For light polarised along b, the ε₂ of the transitions between bands is already over 1 at 0.3 eV, the lowest energy that is looked at, so no onset is given. But it falls under 1 higher up. Counting only energies below 5 eV, it stays there longest from 4.79 eV, and that stretch lasts up to 20 eV, as far as is looked. A clear window, in which it stays under 1 just above the plasmon, is looked for only where the plasmon lies under 5 eV.", "At 633 nm, depending on the polarisation, it reflects 84% along a, 89% along b and 81% along c, a contrast of 8 points.", "The absorption of a small sphere of it in water has no strong, clear peak between 0.5 and 5 eV, but rises to 112 μm² per μm³ by 5 eV. The sphere's plasmon needs ε₁ near −3.5 and a small ε₂.", "The remaining notes are on the crystal's structure and ground state.", "The crystal's relaxation moved far from the starting structure."]}, "run_times": {"this_property": ["r²SCAN single point with independent-particle optics (14 atoms, 160 k-points, 80-point k-mesh for the optics, 189 bands, k·p interpolation between the k-points): 3.7 min on 4 vCPUs (Intel Xeon)."]}}